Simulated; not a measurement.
{"material": "Hf₂Ga₃ on InGaP₂(110)", "family": "metallic compounds on III–V and II–VI semiconductors", "design": {"semiconductor": "InGaP2", "face": "(110)", "contact": "Hf2Ga3"}, "name": "Hf₂Ga₃ on InGaP₂(110)", "semiconductor": "InGaP2", "semiconductor_face": "(110)", "contact": "Hf2Ga3", "contact_structure": "relaxed from COD 1522706", "contact_space_group": "Fdd2", "spin": "none, so any magnetic order is left out", "terminating_element": null, "segregated_element": null, "method": "Periodic cells of alternating semiconductor and contact, each with two interfaces and its own orientation of the contact, which takes the strain. The learned potential PET-MAD chose each cell's endings and arrangement. Our DFT code then relaxed all but the semiconductor's middle in r²SCAN (PAW, 480 eV). A barrier joins r²SCAN's Fermi level to the bulk's HSE06 band edges through the electrostatic potential in that middle, with spin–orbit coupling in the valence edge. It and the interface energy are means of the cell's two interfaces. The interface energy is against the bulk semiconductor and the strained contact, whose strain energy is the learned potential's, at the chemical potentials given, which are in the middle of any range that is left free, and against the pure element for any added atoms. That with no reservoir has each cell at the potentials that favour it least, of those that the two crystals allow with the difference between the two mixed elements held as given. A relaxation has settled once its forces are under 0.12 eV/Å and the next step promises under 0.03 eV, or once they are under 0.35 eV/Å and two steps have gained under 0.03 eV.", "check_against_measurements": {"summary": "This method failed its comparison with measurements on such contacts. Against 47 published barriers of cleanly laid contacts on III–V crystals, nearly all pure metals and two on an antimony-covered face, it was 0.30 eV off (root mean square), and 0.19 eV too low on average. The difference between two contacts on one crystal was 0.22 eV off, which is worse than the 0.17 eV of predicting none, though the difference between two semiconductors under one metal did beat that. These compounds, the ordered alloys and interface energies are unchecked. So these values are this method's, and aren't known to be a real contact's.", "properties": {}}, "notes": ["every interface is clean and at 0 K; the search lets the outer 3 to 4 Å of each crystal mix, which for a reactive metal can take up most or all of the contact, as that may be only 11 Å thick", "the search is short and can miss the lowest arrangement, and the barriers have no image lowering or band bending", "the k-mesh is shifted to leave out the zone's centre, so states at a band's very edge aren't sampled; a negative barrier means that the Fermi level lies in the band, and its size is rough", "VASP supplied the band edges' small steps from the k-mesh to the true extrema, and the spin–orbit shift", "the two mixed elements' chemical potentials differ as the energies of formation of InP and GaP do, or as nearly as the contact allows", "InGaP₂ is an ordered crystal, which stands for the alloy with equal parts"], "electron_barrier_eV": 0.78, "hole_barrier_eV": 0.95, "hse06_band_gap_eV": 1.73, "interface_energy_J_per_m2": 0.37, "interface_energy_with_no_reservoir_J_per_m2": 0.88, "values_are": "means over the cells", "cells_without_a_result": 0, "barrier_standard_error_eV": 0.1, "barrier_standard_error_is": "from the 0.14 eV by which such a contact's cells usually scatter", "chemical_potentials_against_the_elements_eV": {"In": -0.32, "Ga": -0.61, "P": -0.38, "Hf": -0.48}, "cells": [{"contact_face": "(110)", "contact_strains_percent": [4.9, -3.2], "area_angstrom2": 45.7, "formula": "Ga31Hf17In12P28", "electron_barrier_eV": 0.84, "hole_barrier_eV": 0.9, "interface_energy_J_per_m2": 0.29, "rough_electron_barriers_at_the_semiconductors_upper_and_lower_faces_from_the_field_in_its_middle_eV": [0.64, 1.03], "depth_of_the_deepest_atom_whose_bonding_differs_from_the_bulks_angstrom": 3.6, "k_mesh": [6, 4, 1], "largest_force_eV_per_angstrom": 0.09, "relaxation_settled": true, "thickest_mixed_layer_angstrom": 1.5, "contact_atoms": 36, "contact_atoms_over_3.6_angstrom_from_the_semiconductors": 22, "structure_from_the_learned_potential": {"lattice_angstrom": [[0.0, 5.714, 0.0], [-8.004, 0.0, 0.0], [0.173, 2.668, 39.733]], "species": ["Ga", "Ga", "Ga", "Ga", "Hf", "Ga", "Hf", "Hf", "P", "Hf", "P", "P", "P", "Ga", "Ga", "In", "In", "P", "P", "Ga", "P", "Ga", "P", "P", "In", "P", "In", "Ga", "P", "Ga", "P", "P", "In", "P", "In", "Ga", "P", "Ga", "P", "P", "In", "P", "In", "Ga", "P", "Ga", "P", "P", "P", "In", "In", "Ga", "Ga", "P", "P", "In", "P", "In", "Hf", "P", "P", "P", "Hf", "Ga", "Hf", "Hf", "Ga", "Hf", "Ga", "Ga", "Ga", "Ga", "Hf", "Ga", "Hf", "Hf", "Ga", "Hf", "Ga", "Ga", "Ga", "Ga", "Hf", "Ga", "Hf", "Hf", "Ga", "Hf"], "cartesian_positions_angstrom": [[-0.049, 1.346, -14.873], [-2.476, 0.549, -14.626], [-6.528, 4.822, -14.584], [-4.872, 1.351, -14.194], [-4.036, 4.206, -13.496], [-1.596, 2.764, -13.247], [-0.759, 5.431, -12.599], [-6.786, 2.395, -12.495], [-6.32, 4.865, -12.109], [-3.468, 1.507, -11.619], [-2.854, 4.609, -11.28], [-0.859, 1.799, -11.052], [-5.707, 1.564, -10.139], [-7.504, 5.656, -9.974], [-3.695, 5.886, -9.36], [-2.083, 2.535, -8.364], [-6.067, 2.911, -8.005], [-0.118, 4.368, -8.047], [-3.955, 4.277, -7.795], [-4.002, 0.0, -6.003], [-6.003, 1.308, -6.003], [0.0, 0.0, -6.003], [-2.001, 1.308, -6.003], [-4.002, 4.406, -4.002], [-6.003, 2.857, -4.002], [0.0, 4.406, -4.002], [-2.001, 2.857, -4.002], [-4.002, 0.0, -2.001], [-6.003, 1.308, -2.001], [0.0, 0.0, -2.001], [-2.001, 1.308, -2.001], [-4.002, 4.406, 0.0], [-6.003, 2.857, 0.0], [0.0, 4.406, 0.0], [-2.001, 2.857, 0.0], [-4.002, 0.0, 2.001], [-6.003, 1.308, 2.001], [0.0, 0.0, 2.001], [-2.001, 1.308, 2.001], [-4.002, 4.406, 4.002], [-6.003, 2.857, 4.002], [0.0, 4.406, 4.002], [-2.001, 2.857, 4.002], [-4.002, 0.0, 6.003], [-6.003, 1.308, 6.003], [0.0, 0.0, 6.003], [-2.001, 1.308, 6.003], [-0.006, 4.358, 7.942], [-4.015, 4.392, 7.988], [-2.037, 2.844, 8.026], [-5.99, 2.819, 8.043], [-0.066, 5.767, 9.801], [-3.876, 5.63, 9.981], [-5.964, 1.176, 10.024], [-2.025, 1.425, 10.128], [-0.622, 4.61, 12.083], [-3.282, 4.462, 12.054], [-6.5, 2.467, 12.148], [-2.842, 1.456, 12.701], [-0.481, 1.336, 13.529], [-6.687, 4.449, 14.0], [-4.893, 1.596, 14.12], [-4.118, 4.216, 14.476], [-1.736, 2.784, 15.003], [-6.938, 2.402, 15.515], [-0.82, 5.397, 15.48], [-6.043, 5.388, 16.155], [-3.719, 1.137, 16.42], [-2.827, 4.071, 17.105], [-1.224, 1.731, 17.419], [-5.23, 3.171, 17.567], [-7.663, 4.017, 17.761], [-6.733, 1.069, 18.474], [-4.32, 5.468, 18.88], [-1.543, 5.389, 19.29], [-3.42, 2.568, 19.508], [-0.65, 2.588, 19.873], [-6.278, 3.975, 20.317], [-5.343, 1.173, 21.004], [-7.772, 6.066, 21.314], [-3.784, 4.628, 21.33], [-2.202, 1.17, 21.617], [-1.27, 3.966, 22.301], [-6.896, 2.603, 22.704], [-4.116, 2.543, 23.152], [-6.001, 5.384, 23.344], [-3.235, 5.447, 23.772], [-0.843, 1.105, 24.12]]}, "structure_relaxed_in_r2scan": {"lattice_angstrom": [[0.0, 5.714, 0.0], [-8.004, 0.0, 0.0], [0.244, 2.736, 39.615]], "species": ["Ga", "Ga", "Ga", "Ga", "Hf", "Ga", "Hf", "Hf", "P", "Hf", "P", "P", "P", "Ga", "Ga", "In", "In", "P", "P", "Ga", "P", "Ga", "P", "P", "In", "P", "In", "Ga", "P", "Ga", "P", "P", "In", "P", "In", "Ga", "P", "Ga", "P", "P", "In", "P", "In", "Ga", "P", "Ga", "P", "P", "P", "In", "In", "Ga", "Ga", "P", "P", "In", "P", "In", "Hf", "P", "P", "P", "Hf", "Ga", "Hf", "Hf", "Ga", "Hf", "Ga", "Ga", "Ga", "Ga", "Hf", "Ga", "Hf", "Hf", "Ga", "Hf", "Ga", "Ga", "Ga", "Ga", "Hf", "Ga", "Hf", "Hf", "Ga", "Hf"], "cartesian_positions_angstrom": [[-0.056, 1.192, -14.822], [-2.495, 0.464, -14.588], [-6.539, 4.712, -14.523], [-4.881, 1.276, -14.114], [-4.042, 4.189, -13.404], [-1.669, 2.643, -13.252], [-0.784, 5.308, -12.554], [-6.841, 2.346, -12.552], [-6.364, 4.782, -12.007], [-3.506, 1.453, -11.587], [-2.858, 4.487, -11.157], [-0.88, 1.713, -11.043], [-5.717, 1.597, -10.134], [-7.448, 5.688, -9.952], [-3.692, 5.866, -9.312], [-2.118, 2.491, -8.397], [-6.094, 2.931, -8.0], [-0.145, 4.385, -8.065], [-3.962, 4.241, -7.764], [-4.002, 0.0, -6.003], [-6.003, 1.308, -6.003], [0.0, 0.0, -6.003], [-2.001, 1.308, -6.003], [-4.002, 4.406, -4.002], [-6.003, 2.857, -4.002], [0.0, 4.406, -4.002], [-2.001, 2.857, -4.002], [-4.002, 0.0, -2.001], [-6.003, 1.308, -2.001], [0.0, 0.0, -2.001], [-2.001, 1.308, -2.001], [-4.002, 4.406, 0.0], [-6.003, 2.857, 0.0], [0.0, 4.406, 0.0], [-2.001, 2.857, 0.0], [-4.002, 0.0, 2.001], [-6.003, 1.308, 2.001], [0.0, 0.0, 2.001], [-2.001, 1.308, 2.001], [-4.002, 4.406, 4.002], [-6.003, 2.857, 4.002], [0.0, 4.406, 4.002], [-2.001, 2.857, 4.002], [-4.002, 0.0, 6.003], [-6.003, 1.308, 6.003], [0.0, 0.0, 6.003], [-2.001, 1.308, 6.003], [-0.005, 4.364, 7.94], [-4.022, 4.387, 7.981], [-2.034, 2.842, 8.034], [-5.999, 2.814, 8.058], [-0.048, 5.734, 9.839], [-3.853, 5.587, 10.006], [-5.951, 1.192, 10.064], [-2.019, 1.401, 10.11], [-0.691, 4.574, 12.102], [-3.276, 4.41, 12.068], [-6.451, 2.288, 12.293], [-2.849, 1.663, 12.658], [-0.525, 1.297, 13.501], [-6.685, 4.418, 13.98], [-4.83, 1.466, 14.135], [-4.083, 4.117, 14.518], [-1.73, 2.763, 15.012], [-6.897, 2.343, 15.502], [-0.768, 5.384, 15.496], [-6.01, 5.338, 16.144], [-3.718, 1.156, 16.44], [-2.755, 4.071, 17.095], [-1.181, 1.741, 17.408], [-5.176, 3.233, 17.529], [-7.646, 3.968, 17.747], [-6.66, 1.098, 18.423], [-4.284, 5.455, 18.866], [-1.508, 5.387, 19.254], [-3.359, 2.555, 19.479], [-0.584, 2.551, 19.878], [-6.245, 3.977, 20.29], [-5.274, 1.138, 20.968], [-7.73, 6.091, 21.288], [-3.735, 4.631, 21.301], [-2.196, 1.129, 21.594], [-1.214, 3.971, 22.256], [-6.868, 2.563, 22.637], [-4.092, 2.545, 23.097], [-5.945, 5.356, 23.323], [-3.177, 5.439, 23.758], [-0.783, 1.066, 24.091]]}}, {"contact_face": "(110)", "contact_strains_percent": [4.9, -3.2], "area_angstrom2": 45.7, "formula": "Ga31Hf15In13P29", "electron_barrier_eV": 0.73, "hole_barrier_eV": 1.01, "interface_energy_J_per_m2": 0.46, "k_mesh": [6, 4, 1], "largest_force_eV_per_angstrom": 0.09, "relaxation_settled": true, "thickest_mixed_layer_angstrom": 0.1, "contact_atoms": 33, "contact_atoms_over_3.6_angstrom_from_the_semiconductors": 20, "structure_from_the_learned_potential": {"lattice_angstrom": [[0.0, 5.714, 0.0], [-8.004, 0.0, 0.0], [-1.261, -1.977, 40.076]], "species": ["Hf", "Ga", "Ga", "Ga", "Ga", "Hf", "Ga", "Hf", "Hf", "In", "P", "P", "P", "Ga", "P", "Ga", "In", "In", "P", "P", "Ga", "P", "Ga", "P", "P", "In", "P", "In", "Ga", "P", "Ga", "P", "P", "In", "P", "In", "Ga", "P", "Ga", "P", "P", "In", "P", "In", "Ga", "P", "Ga", "P", "P", "P", "In", "In", "Ga", "Ga", "P", "P", "P", "In", "P", "In", "Ga", "P", "P", "Hf", "P", "Hf", "Ga", "Hf", "Hf", "Ga", "Ga", "Ga", "Ga", "Hf", "Ga", "Hf", "Hf", "Ga", "Hf", "Ga", "Ga", "Ga", "Ga", "Hf", "Ga", "Hf", "Hf", "Ga"], "cartesian_positions_angstrom": [[-5.167, 4.777, -15.688], [-6.081, 1.818, -15.032], [-3.711, 2.649, -14.904], [-7.627, 4.029, -14.708], [-1.116, 1.866, -14.51], [-2.125, 4.617, -13.717], [-4.575, 5.981, -13.193], [-7.281, 0.531, -12.862], [-5.523, 3.178, -12.603], [-2.474, 1.846, -12.205], [0.006, 4.041, -11.933], [-3.537, 4.307, -11.588], [-5.936, 1.355, -10.413], [-7.96, 5.575, -9.985], [-1.925, 1.222, -9.844], [-3.972, 5.726, -9.766], [-6.046, 2.705, -8.15], [-1.982, 2.927, -7.989], [-7.93, 4.387, -7.975], [-4.079, 4.331, -7.91], [-4.002, 0.0, -6.003], [-6.003, 1.308, -6.003], [0.0, 0.0, -6.003], [-2.001, 1.308, -6.003], [-4.002, 4.406, -4.002], [-6.003, 2.857, -4.002], [0.0, 4.406, -4.002], [-2.001, 2.857, -4.002], [-4.002, 0.0, -2.001], [-6.003, 1.308, -2.001], [0.0, 0.0, -2.001], [-2.001, 1.308, -2.001], [-4.002, 4.406, 0.0], [-6.003, 2.857, 0.0], [0.0, 4.406, 0.0], [-2.001, 2.857, 0.0], [-4.002, 0.0, 2.001], [-6.003, 1.308, 2.001], [0.0, 0.0, 2.001], [-2.001, 1.308, 2.001], [-4.002, 4.406, 4.002], [-6.003, 2.857, 4.002], [0.0, 4.406, 4.002], [-2.001, 2.857, 4.002], [-4.002, 0.0, 6.003], [-6.003, 1.308, 6.003], [0.0, 0.0, 6.003], [-2.001, 1.308, 6.003], [-7.986, 4.402, 7.98], [-4.027, 4.387, 7.996], [-2.002, 2.875, 7.988], [-6.008, 2.815, 8.04], [-8.0, 5.725, 9.945], [-4.027, 5.693, 9.973], [-2.029, 1.249, 9.943], [-5.999, 1.32, 10.116], [-0.049, 4.212, 11.766], [-2.13, 2.788, 11.897], [-3.917, 4.564, 12.058], [-5.862, 2.937, 12.122], [-0.646, 5.103, 13.814], [-2.123, 1.717, 14.215], [-6.388, 5.861, 14.294], [-3.802, 5.54, 14.515], [-5.489, 2.182, 14.602], [-0.086, 1.444, 15.728], [-1.345, 4.206, 16.044], [-6.438, 4.065, 16.1], [-3.544, 2.596, 16.459], [-4.398, 5.566, 17.259], [-5.928, 1.957, 17.766], [-2.001, 0.65, 17.743], [-7.664, 5.589, 18.02], [-0.518, 2.823, 18.56], [-2.942, 4.126, 19.01], [-5.71, 4.227, 19.469], [-3.805, 1.296, 19.71], [-6.609, 1.302, 20.113], [-0.98, 5.622, 20.526], [-1.87, 2.708, 21.142], [-7.476, 3.509, 21.479], [-3.461, 4.926, 21.512], [-5.063, 2.718, 21.823], [-5.979, 5.61, 22.481], [-0.345, 1.27, 22.927], [-3.127, 1.351, 23.298], [-1.226, 4.131, 23.532], [-4.012, 4.153, 23.979]]}, "structure_relaxed_in_r2scan": {"lattice_angstrom": [[0.0, 5.714, 0.0], [-8.004, 0.0, 0.0], [-1.248, -1.982, 40.057]], "species": ["Hf", "Ga", "Ga", "Ga", "Ga", "Hf", "Ga", "Hf", "Hf", "In", "P", "P", "P", "Ga", "P", "Ga", "In", "In", "P", "P", "Ga", "P", "Ga", "P", "P", "In", "P", "In", "Ga", "P", "Ga", "P", "P", "In", "P", "In", "Ga", "P", "Ga", "P", "P", "In", "P", "In", "Ga", "P", "Ga", "P", "P", "P", "In", "In", "Ga", "Ga", "P", "P", "P", "In", "P", "In", "Ga", "P", "P", "Hf", "P", "Hf", "Ga", "Hf", "Hf", "Ga", "Ga", "Ga", "Ga", "Hf", "Ga", "Hf", "Hf", "Ga", "Hf", "Ga", "Ga", "Ga", "Ga", "Hf", "Ga", "Hf", "Hf", "Ga"], "cartesian_positions_angstrom": [[-5.166, 4.752, -15.745], [-6.072, 1.817, -15.082], [-3.702, 2.644, -14.917], [-7.639, 3.964, -14.787], [-1.11, 1.864, -14.461], [-2.096, 4.609, -13.737], [-4.522, 5.964, -13.271], [-7.218, 0.387, -13.036], [-5.599, 3.163, -12.568], [-2.546, 1.895, -12.212], [-0.003, 4.088, -11.812], [-3.577, 4.292, -11.63], [-5.948, 1.381, -10.379], [-7.932, 5.645, -9.974], [-1.949, 1.218, -9.878], [-3.996, 5.72, -9.772], [-6.046, 2.725, -8.134], [-1.978, 2.918, -8.007], [-7.938, 4.399, -7.971], [-4.07, 4.33, -7.904], [-4.002, 0.0, -6.003], [-6.003, 1.308, -6.003], [0.0, 0.0, -6.003], [-2.001, 1.308, -6.003], [-4.002, 4.406, -4.002], [-6.003, 2.857, -4.002], [0.0, 4.406, -4.002], [-2.001, 2.857, -4.002], [-4.002, 0.0, -2.001], [-6.003, 1.308, -2.001], [0.0, 0.0, -2.001], [-2.001, 1.308, -2.001], [-4.002, 4.406, 0.0], [-6.003, 2.857, 0.0], [0.0, 4.406, 0.0], [-2.001, 2.857, 0.0], [-4.002, 0.0, 2.001], [-6.003, 1.308, 2.001], [0.0, 0.0, 2.001], [-2.001, 1.308, 2.001], [-4.002, 4.406, 4.002], [-6.003, 2.857, 4.002], [0.0, 4.406, 4.002], [-2.001, 2.857, 4.002], [-4.002, 0.0, 6.003], [-6.003, 1.308, 6.003], [0.0, 0.0, 6.003], [-2.001, 1.308, 6.003], [-7.988, 4.406, 7.989], [-4.034, 4.387, 7.992], [-2.003, 2.88, 7.994], [-6.015, 2.815, 8.049], [-8.008, 5.712, 9.976], [-4.045, 5.7, 9.97], [-2.036, 1.244, 9.932], [-6.015, 1.33, 10.129], [-0.076, 4.243, 11.834], [-2.138, 2.796, 11.872], [-3.927, 4.567, 12.042], [-5.878, 2.942, 12.162], [-0.794, 5.228, 13.813], [-2.11, 1.723, 14.182], [-6.429, 5.874, 14.257], [-3.801, 5.522, 14.53], [-5.481, 2.181, 14.633], [-0.033, 1.491, 15.72], [-1.317, 4.203, 16.042], [-6.395, 4.096, 16.085], [-3.518, 2.574, 16.463], [-4.411, 5.577, 17.27], [-5.93, 1.986, 17.762], [-1.96, 0.606, 17.708], [-7.592, 5.618, 18.004], [-0.51, 2.836, 18.56], [-2.911, 4.121, 18.98], [-5.668, 4.204, 19.439], [-3.787, 1.291, 19.677], [-6.592, 1.31, 20.108], [-0.947, 5.595, 20.503], [-1.885, 2.703, 21.128], [-7.452, 3.465, 21.471], [-3.458, 4.908, 21.466], [-5.002, 2.722, 21.78], [-5.954, 5.607, 22.452], [-0.323, 1.276, 22.844], [-3.111, 1.307, 23.252], [-1.234, 4.131, 23.508], [-4.022, 4.137, 23.956]]}}], "notes_on_the_results": {"notes": ["the search could add or remove atoms at the chemical potentials given, as if from a reservoir, and the interface energy includes what that gained; had the two crystals been their only source, with pure elements left over or the alloy's proportions shifted, the same cells would give 0.88 J/m², or less if those elements reacted in turn"]}, "run_times": ["structure search with the learned potential PET-MAD, 2 runs (88 atoms): 433 to 434 s each on 16 vCPUs (AMD EPYC).", "r²SCAN relaxation in our DFT code, 2 runs (88 atoms): 104 to 199 s each on 16 vCPUs (AMD EPYC).", "r²SCAN single point in our DFT code (88 atoms): 727 s on 16 vCPUs (Intel Xeon).", "r²SCAN single point in our DFT code (88 atoms): 131 s on 16 vCPUs (AMD EPYC)."]}